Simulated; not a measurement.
{"formula": "Ti3Si2", "space_group": "P4/mbm", "property": "electron–phonon coupling and superconductivity", "method": {"name": "Harmonic phonons and their coupling to the electrons by linear response in r²SCAN, without spin–orbit coupling, and then the isotropic Eliashberg equations, with an assumed μ* of 0.13, the conventional value (arXiv:cond-mat/9604124), which we take at the phonons' root mean square energy", "program": "dft", "known_error": "In our tests on 39 superconductors it gave 0.3 to 5.5 times the measured transition temperature, and typically 1.3 times, on 20 its λ was typically 1.5 times the value inferred from experiment, and a few metals that hardly superconduct, or don't, got transitions of up to 12 K."}, "notes": ["The mesh of phonons stands for a supercell 12 Å wide. The electrons' smearing of 0.4 eV, with which the phonons were calculated, can hide a weak charge-density wave. For the sums over the Fermi surface, the phonons and their coupling were interpolated onto a much denser mesh.", "A transition temperature of zero means that none was found down to 0.1 K."], "caution": "Some of these results are doubtful; see the notes after them.", "values": {"electron_phonon_coupling_lambda": 0.32, "lambda_by_the_element_that_moves": {"Ti": 0.22, "Si": 0.1}, "three_lowest_branches_share_of_lambda_percent": 19, "most_strongly_coupled_share_of_the_zone_that_gives_half_of_lambda_percent": 46, "superconducting_temperature_K": 0.0, "superconducting_temperature_at_other_mu_star_K": {"0.10": 0.26, "0.16": 0}, "superconducting_temperature_anisotropic_K": 0.0, "sommerfeld_coefficient_with_phonon_enhancement_mJ_per_K2_per_mol_of_formula_units": 11, "states_of_both_spins_at_fermi_level_per_eV_per_atom": 0.72, "plasma_energy_eV": 3.5, "root_mean_square_fermi_speed_1e6_m_per_s": 0.31, "coupling_weighted_logarithmic_mean_phonon_energy_meV": 28, "coupling_weighted_root_mean_square_phonon_energy_meV": 32, "lambda_times_mean_square_phonon_energy_meV2": 320, "phonon_energy_below_which_half_of_lambda_lies_meV": 26, "highest_phonon_energy_meV": 57}, "structure": {"cell": {"a": 6.669, "c": 3.403}, "sites": [["Ti", "2a", 0, 0, 0], ["Ti", "4h", 0.1722, 0.6722, 0.5], ["Si", "4g", 0.3734, 0.8734, 0]], "relaxed_in": "r²SCAN", "starting_structure": "a calculated one from the Open Quantum Materials Database"}, "ground_state": {"method": "r²SCAN", "program": "dft", "energy_above_hull_meV_per_atom": 13, "magnetic_order": "none"}, "notes_on_the_results": {"notes": ["With an eighth of the points on the mesh for the Fermi surface, λ comes out 2% lower. The full mesh's density of states is within 3% of the converged one. The phonons' own mesh wasn't refined. At q = (0.5, 0, 0) and q = (0.5, 0, 0.5) in the reciprocal axes of the cell that is given, where a distortion would double the primitive cell, the phonons are merely interpolated, so an instability there could be missed."]}, "run_times": {"this_property": ["r²SCAN single point, 2 runs (10 atoms): 3 s (72 k-points) and 16 s (576 k-points) on 4 vCPUs.", "r²SCAN relaxation (10 atoms, 252 k-points, 2 steps): 6 s on 4 vCPUs (Intel Xeon 6975P-C).", "r²SCAN DFPT electron–phonon coupling with its ground state, Boltzmann resistivity and Eliashberg equations (10 atoms, 216 k-points, 8-point q-mesh, 4,096-point fine k- and q-mesh): 15 min on 60 vCPUs (AMD EPYC).", "Together these used 15 vCPU-hours."]}}